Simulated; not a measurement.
{"formula": "Na2UPuSe4", "space_group": "P2/m", "property": "magnetic ground state among collinear orders", "method": {"name": "r²SCAN+rVV10", "program": "dft", "known_error": "On compounds of Ce, Yb and the actinides in our tests, it told rightly whether a magnet has a net moment or is an antiferromagnet in 29 of 41, and gave moments to 30 of 43 that have no magnetic order."}, "notes": ["The moments are spins alone, and a site's is that within a sphere whose radius is about 0.4 of its atom's shortest bond.", "A label such as Se1 counts that element's sites, in the structure's order.", "The values with spin–orbit coupling rest on a further run, with no atom moved and the spins started along c. All the others leave it out. A small change in an actinide's spin doesn't show that the coupling matters little.", "The polarisation is averaged over about 0.1 eV.", "A partly filled 5f shell has several states in r²SCAN, and a calculation can end in one that is up to 0.1 eV per atom above the lowest, with another gap and another ranking of the magnetic orders.", "The moments on uranium and plutonium are the spins alone, without the orbital moment, which opposes the spin and is usually as large or larger. The real moments on uranium and plutonium, and their order, may be quite different, or they may vanish. With five 5f electrons plutonium's real moment is about 1 μB at most, and with six it is zero, so a larger spin here doesn't mean a larger real moment.", "r²SCAN+rVV10 can give a metal moments that are too large, or that the real one lacks, and can choose the wrong order."], "caution": "Some of these results are doubtful; see the notes after them.", "values": {"magnetic_order": "ferromagnetic", "kind_of_order_is_decided_in_this_method": false, "net_moment_μB_per_formula_unit": 8.0, "magnetisation_T": 0.44, "site_moments_μB": {"U": 2.53, "Pu": 4.97, "Se1": -0.06, "Se2": -0.06}, "spin_polarisation_at_fermi_level_percent": 100, "whole_band_gap_of_the_insulating_spin_eV": 2.96, "with_spin_orbit": {"sizes_of_spin_moments_μB": {"U": 2.41, "Pu": 4.78}, "net_spin_moment_μB_per_formula_unit": 7.75}, "without_it_on_the_same_k_points": {"sizes_of_spin_moments_μB": {"U": 2.54, "Pu": 4.96}, "net_spin_moment_μB_per_formula_unit": 8.0}, "list_of_orders": [{"order": "spins opposed in half of the Pu–U pairs at 4.21 Å, none of the U–U pairs at 4.23 Å and half at 7.29 Å", "energy_meV_per_magnetic_atom": -44}, {"order": "parallel spins", "energy_meV_per_magnetic_atom": 0}, {"order": "spins opposed in none of the Pu–U pairs at 4.21 Å, none of the U–U pairs at 4.23 Å and half at 7.29 Å", "energy_meV_per_magnetic_atom": 0.8}, {"order": "Pu opposed to U (spins opposed in all of the Pu–U pairs at 4.21 Å, none of the U–U pairs at 4.23 Å and none at 7.29 Å)", "energy_meV_per_magnetic_atom": 24}]}, "structure": {"cell": {"a": 7.351, "b": 4.2, "c": 7.264, "beta": 109.42}, "sites": [["Na", "1a", 0, 0, 0], ["Na", "1e", 0.5, 0.5, 0], ["U", "1f", 0, 0.5, 0.5], ["Pu", "1g", 0.5, 0, 0.5], ["Se", "2m", 0.2429, 0, 0.737], ["Se", "2n", 0.2506, 0.5, 0.2608]], "relaxed_in": "r²SCAN+rVV10", "starting_structure": "a calculated one from the Alexandria database"}, "ground_state": {"method": "r²SCAN+rVV10", "program": "dft", "energy_above_hull_meV_per_atom": 0}, "notes_on_the_results": {"notes": ["By their coarse meshes of k-points, the list's energies can be several meV off.", "The magnetic order is undecided, since the lowest states are too close to rank with confidence. One of them has opposed spins and no net moment, and the values are for another.", "This is the lowest state found from 12 collinear starts. The list's distances and energies, per U or Pu atom, are from rougher runs with fewer k-points, on the structure relaxed from parallel spins. With the two compared states relaxed and with the full k-points, the best other state (spins opposed in none of the Pu–U pairs at 4.21 Å, none of U–U at 4.23 Å and half at 7.29 Å) lies 1.6 meV per U or Pu atom higher. The list leaves out further states, from +12.8 up.", "The rougher runs and the final ones disagree by far more than their k-points explain, so they probably reached different fillings of the orbitals. So the differences from parallel spins in the list aren't couplings of the spins, and the order is in doubt.", "It is a half-metal, with its gap in the minority spin. r²SCAN puts the filled 5f levels of uranium and plutonium too high and the empty ones too low, which can close a gap, and then makes its magnetic order and spin polarisation unreliable."]}}